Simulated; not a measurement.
{"step": "MoO2(NH)Br* → MoO2(HBr)N*", "face": "β-Mo₂N(001)", "about": "Part of a network of reactions for the thermal atomic layer deposition of Mo2N on itself. The slab was cut from the crystal at rev-vdW-DF2's lattice (a = 4.244, c = 7.987 Å), and is 10.3 Å thick, with its lowest 67% of atoms held and Mo and N outermost. In rev-vdW-DF2 it had the lowest surface energy of 12 endings with the film's own formula, of 8 low-index faces that aren't polar, each in its smallest cell. In rev-vdW-DF2's tests of this slab with Cl, CO and an adatom, a finer k-mesh than the energies' moved an energy of adsorption by up to 0.03 eV (1.3%), a wider cell (where the site was the same) by 0.01 eV (0.4%), and more held layers by 0.01 eV (0.6%), where the percentages are of those energies' mean size. In rev-vdW-DF2 3.5% of the bulk crystal's phonon modes are imaginary, down to 125i cm⁻¹, so it may distort, though this slab didn't. By that functional's static energies this ending would take up more N wherever the film is stable, so a lone fragment here binds to a face that would probably be partly covered. Vibrations are taken on a rigid slab, so by the reduced mass the stretch of a bond to one of its N, other than H's, can be a quarter or more too low. The film is taken to be this form of the crystal, though it may grow in another, or be amorphous.", "method": "Plane-wave PAW DFT in our DFT code. rev-vdW-DF2 made the structures and vibrations, from starts that learned potentials proposed, and r²SCAN+rVV10, optB88-vdW and RPBE are single points on those structures. optB88-vdW is close kin to rev-vdW-DF2, so their agreement shows little, and RPBE has no dispersion, so it binds large fragments too weakly. A star marks what is adsorbed. Each fragment is alone in its cell on a clean face, where a film that grows is crowded and rough. Energies are electronic, with no zero-point energy unless they say so. The slab is Mo72N36, with its lowest 72 atoms held, in a cell of 1.08 nm² by 27.5 Å, with a dipole correction. Its k-mesh is 2×2 shifted for structures and 3×3 shifted for energies, which are extrapolated from a Gaussian smearing of 0.2 eV. Each energy had a search for lower electronic states. rev-vdW-DF2's also tested for a magnet, and the other methods have spin only where it found one. Wavenumbers are with the slab held still, so by the reduced mass the stretch of a bond to one of its atoms is too low, by up to about half where that atom is much the lighter. Reactants and products are each at their lowest found, and apart, from runs that aren't among those timed here. Atoms count as bonded within 1.22 times the sum of their covalent radii plus 0.1 Å, and hollows of different stacking aren't told apart.", "search": "The learned potential PET-MAD began 18 scans and 40 guesses with the bonds half made, and refined the lowest, which it also tried at 24 other places. Another learned potential climbed from 32 copies of the lowest tops. DFT tried 3 of the lowest paths, and a lower one may exist. Moves between sites and conformers are taken to be faster than the step. One calculator jumped between all these structures, which is the likely cause of any warning on its trajectory's energy.", "known_errors": ["Against 15 barriers of small molecules on Ru, Rh, Ir and NiAl, derived from measurements (three are those of functionals that match molecular beams, one of them RPBE), the mean absolute error was 0.41 eV (46% of the mean size) in rev-vdW-DF2, 0.50 (55%) in r²SCAN+rVV10, 0.35 (39%) in optB88-vdW and 0.16 (18%) in RPBE. On average rev-vdW-DF2 put the 7 from the gas 0.56 eV (77%) too low, the 5 splittings on the surface 0.29 eV (31%) too low and the 3 recombinations 0.28 eV (22%) too high. In rev-vdW-DF2, 29 differences between them of over 0.2 eV (0.87 on average) were 58% off, and 86% had the right sign. So rev-vdW-DF2 missed our pass mark (0.2 eV and 25%, with differences under 50% off and 85% right in sign). RPBE met it. Trends between faces are barely tested. No measured case had a halogen, a precursor or a large ligand, or was on Mo or a silicide.", "In all 26 whole reactions that were checked against tabulated enthalpies (of metal halides, carbonyls and RuO₄), all four methods put the way from the gaseous precursor to the film too far uphill, by a mean 1.6 to 1.9 eV a molecule (47% to 57% of the mean size). Their spread doesn't show this error, and how it's shared among the steps is unknown.", "A random 162 steps were searched again on PET-MAD alone, about three times as hard and from another seed. In rev-vdW-DF2 its top was over 0.1 eV lower (about 14% of a typical barrier) in 24, and that much higher in 11. Only 10 of the lower ones were converged saddles that lead to the products, and those were at most 0.5 eV lower.", "As a test of the program alone, VASP made r²SCAN+rVV10 single points on the same structures for 1099 steps of smaller fragments without spin. Its barriers differed from our DFT code's by a mean 0.004 eV (0.6% of their mean size), and by at most 0.03."], "outcome": "The top is a saddle that was converged on DFT's forces, with a negative curvature along its mode. DFT relaxations from its two sides gave the structures before and after it. Those could stop at 0.05 eV/Å, so either may be a shelf and no true minimum.", "top_above_the_reactants_eV": {"rev-vdW-DF2": 2.4, "r²SCAN+rVV10": 2.59, "optB88-vdW": 2.43, "RPBE": 2.1, "range": "0.49 eV, 21% of their mean size (0.19 eV without RPBE)"}, "rates": {"about": "By transition-state theory, at kT/h over the highest in free energy of the top and the two sides, with no tunnelling, diffusion or count of equivalent paths. Where two fragments meet, a constant is per site, and is to be multiplied by both coverages. The adsorbate's atoms vibrate harmonically on a rigid slab, with imaginary modes and those under 50 cm⁻¹ raised to that, which understates the entropy of what is loosely bound.", "°C": [200, 300, 400], "forward": {"rev-vdW-DF2_zero_point_change_to_the_top_eV": -0.16, "rev-vdW-DF2_prefactor_over_the_top_at_300_°C_per_s": "2.7e+13", "log10_rate_constant_per_s": {"rev-vdW-DF2": [-10.5, -6.3, -3.3], "r²SCAN+rVV10": [-12.5, -7.9, -4.7], "optB88-vdW": [-10.8, -6.5, -3.5], "RPBE": [-7.3, -3.6, -1.0], "range": [5.2, 4.3, 3.7], "range_without_RPBE": [2.0, 1.6, 1.4]}}}, "in_rev-vdW-DF2": {"apart": {"MoO2(NH)Br*": "Mo to 4 Mo; Br to 1 Mo; N to 1 Mo; O to 1 Mo (×2)"}, "along_the_path": {"before": {"eV_against_the_top_on_the_structures_mesh": -1.48, "parting_N3–H4_Å": 1.03, "forming_Br2–H4_Å": 2.88, "bonded": "Mo to 4 Mo; N to 2 Mo; O to 1 Mo (×2)"}, "top": {"eV_against_the_top_on_the_structures_mesh": 0.0, "parting_N3–H4_Å": 1.66, "forming_Br2–H4_Å": 1.54, "bonded": "Mo to 4 Mo; N to 2 Mo; O to 1 Mo (×2)"}, "after": {"eV_against_the_top_on_the_structures_mesh": -0.04, "parting_N3–H4_Å": 2.9, "forming_Br2–H4_Å": 1.44, "bonded": "Mo to 4 Mo; N to 2 Mo; O to 1 Mo (×2)"}}, "at_the_top": {"bonds_to_the_slab_Å": {"Mo1–Mo(s)": [2.62, 2.72, 3.18, 3.22], "N3–Mo(s)": [2.1, 2.13], "O5–Mo(s)": [2.02], "O6–Mo(s)": [2.02]}, "own_bonds_Å": {"Mo1–Br2": 3.01, "Mo1–N3": 1.86, "Br2–H4": 1.54, "Mo1–O5": 1.85, "Mo1–O6": 1.86}, "bader_charge_e": -1.55, "bader_charges_e": {"Mo1": 1.71, "Br2": -0.31, "N3": -1.25, "H4": 0.26, "O5": -0.98, "O6": -0.99}, "work_function_eV": {"clean": 4.15, "with_it": 4.71}, "d_band_centre_of_the_bonded_atoms_when_clean_eV": -0.3, "largest_move_of_a_slab_atom_Å": 0.26, "wavenumbers_cm-1": "114i 13 31 105 117 147 208 257 315 346 393 413 481 542 673 680 725 1462", "structure_Å": "Mo1 0.00 0.00 1.80; Br2 1.44 0.48 4.40; N3 1.81 -0.02 1.36; H4 2.02 0.24 2.99; O5 -1.02 -1.54 1.77; O6 -1.00 1.57 1.84; Mo(s) 2.10 1.35 -0.24; Mo(s) -0.93 -1.52 -0.25; Mo(s) 2.04 -1.40 -0.19; Mo(s) -0.86 1.51 -0.17"}}, "notes": ["MoO2(HBr)N* has no energy, as it relaxed to MoO2(NH)Br*."], "doubts": ["Some of these results are doubtful; see the notes after them."], "notes_on_the_results": {"doubts": ["MoO2(NH)Br* had the program's warning on its electronic state: density in vacuum."]}, "run_times": ["a search for a fragment's poses with the learned potential PET-MAD (114 atoms): 2,132 s on 16 vCPUs (Intel Xeon).", "a search for a step's saddles with the learned potential PET-MAD (114 atoms): 1,226 s on 16 vCPUs (Intel Xeon).", "rev-vdW-DF2 search for a saddle and its ends in our DFT code, with the learned potential PET-MAD choosing the steps, 2 runs (114 atoms): 726 to 1,132 s each on 16 vCPUs (AMD EPYC, Intel Xeon).", "rev-vdW-DF2 relaxation of a slab in our DFT code (108 atoms): 56 s on 16 vCPUs (AMD EPYC).", "rev-vdW-DF2 single point on a slab in our DFT code, with a search for lower electronic states, 3 runs (108 to 114 atoms): 31 to 1,487 s each on 16 vCPUs (AMD EPYC, Intel Xeon).", "r²SCAN+rVV10 single point on a slab in our DFT code, with a search for lower electronic states, 2 runs (108 to 114 atoms): 227 to 366 s each on 16 vCPUs (AMD EPYC).", "optB88-vdW single point on a slab in our DFT code, with a search for lower electronic states, 2 runs (108 to 114 atoms): 95 to 109 s each on 16 vCPUs (AMD EPYC, Intel Xeon).", "RPBE single point on a slab in our DFT code, with a search for lower electronic states, 2 runs (108 to 114 atoms): 117 to 122 s each on 16 vCPUs (Intel Xeon).", "searches for saddles and their ends with a learned potential, and not DFT (114 atoms): 40 s on one shared H100.", "rev-vdW-DF2 force constants of an adsorbate by finite differences in our DFT code (114 atoms): 1,138 s on 16 vCPUs (Intel Xeon)."]}